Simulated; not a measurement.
{"formula": "La4CuAl3O12", "space_group": "Im-3m", "property": "refractive index and optical absorption", "method": {"name": "r²SCAN by independent particles, moved to HSE06's gap, without excitons, local fields, phonons or spin–orbit coupling", "program": "dft", "known_error": "We have no test on magnets, and in our tests on 54 other crystals with direct gaps over 1.2 eV, it missed the refractive index measured below the gap by 3% on average."}, "notes": ["In a magnet one shift for all transitions is crude, and those within an ion's own shell, which colour many such crystals, are missing. Its magnetic order, with its orbitals, has less symmetry than the given structure, and so adds to any difference between polarisations. Domains, or warmth, would average that part out. r²SCAN misplaces the f levels of La, so the transitions from or to them are unreliable.", "The onsets share the error of HSE06's gap. In our tests on nine magnetic oxides of copper, HSE06's gap was always wider than the measured one, by 1.4 eV on average.", "The remaining notes are on the crystal's structure and ground state.", "r²SCAN can choose the wrong magnetic order, or give one to a crystal that really has none."], "caution": "Some of these results are doubtful; see the notes after them.", "structure": {"cell": {"a": 7.61}, "sites": [["La", "8c", 0.25, 0.25, 0.25], ["Cu", "2a", 0, 0, 0], ["Al", "6b", 0, 0.5, 0.5], ["O", "12d", 0.25, 0, 0.5], ["O", "12e", 0.255, 0, 0]], "relaxed_in": "r²SCAN", "starting_structure": "a calculated one from the Alexandria database"}, "values": {"refractive_index_at_long_wavelengths": 2.17, "electronic_permittivity": 4.69, "refractive_index_at_589_nm": 2.28, "abbe_number": null, "onset_of_direct_absorption_at_1_per_μm_eV": 2.77, "onset_above_band_gap_eV": 0.03, "onset_of_direct_absorption_at_10_per_μm_eV": 2.87, "direct_absorption_at_589_nm_per_μm": 0, "efficiency_of_an_ideal_solar_cell_0.5_μm_thick_by_direct_absorption_percent": 7.7}, "ground_state": {"method": "r²SCAN", "program": "dft", "energy_above_hull_meV_per_atom": 37, "magnetic_order": "antiferromagnetic"}, "notes_on_the_results": {"notes": ["Every transition is moved up by 1.23 eV, which makes the least direct gap 2.74 eV, as in HSE06. That is also its band gap. The calculated cell, of 40 atoms, is nearly 8 copies of a smaller one, whose bands it folds together, so the least direct gap here may be an indirect gap of that smaller cell.", "The transition across r²SCAN's least direct gap is forbidden or nearly so: its Kane energy 2|p|²/m is under 0.01 eV. No transition at that point up to 3.0 eV higher has a mean Kane energy of 1 eV.", "The polarisations' onsets lie close together: their spread, from where one reaches 1 per μm to where all do, is 0.04 eV.", "Up to 10 eV, the mean ε₂, smoothed by 0.1 eV, has peaks of 2.4 at 3.3 eV, 1.1 at 5.4 eV, 5.0 at 7.2 eV and 6.5 at 9.0 eV.", "The mean index rises by 0.1416 from 656 to 486 nm, for an Abbe number of 9.0, which doesn't count, since the crystal absorbs at or near those wavelengths.", "Sunlight (AM1.5G) offers 3.6 mA/cm² above the band gap of 2.74 eV, of which a film 500 nm thick on a mirror, with no reflection at its front, absorbs 3.4. With only the radiative loss of a perfect absorber with that gap, a film's efficiency would be 7.7%.", "The order of its spins splits polarisations that the given structure makes alike, so the spread of the onsets is unsure, and the birefringence may owe something to that order.", "The remaining notes are on the crystal's structure and ground state.", "Without a U, the gap in r²SCAN of a compound with moments on an open d shell can be several times too narrow."]}, "run_times": {"this_property": ["HSE06 single point with band energies (40 atoms, 18 k-points, bands at 5 k-points, spin-polarised): 61 s on 16 vCPUs (AMD EPYC).", "r²SCAN single point with independent-particle optics (40 atoms, 108 k-points, 343 bands, k·p interpolation between the k-points, spin-polarised): 2.4 min on 16 vCPUs (AMD EPYC).", "r²SCAN single point with independent-particle optics (40 atoms, 108 k-points, 1 k-point for the optics, 150 empty bands, spin-polarised): 46 s on 16 vCPUs (AMD EPYC).", "Together these used 67 vCPU-minutes."]}}